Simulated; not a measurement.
{"formula": "TlCoF5", "space_group": "C2/c", "property": "altermagnetism and spin splitting", "method": {"name": "r²SCAN+U (U = 2.3 eV on Co)", "program": "dft", "known_error": "Its classing of a given order agreed with a second analysis for all 137 antiferromagnets in our tests, so it is as sure as the calculated order and structure."}, "notes": ["The values leave out spin–orbit coupling.", "The remaining notes are on the crystal's structure and ground state.", "In our tests on five chlorides and bromides, the gap in r²SCAN with a U was up to 1.5 eV too narrow. We have tested no fluoride, whose gap may be several eV too narrow.", "r²SCAN+U can choose the wrong magnetic order, or give one to a crystal that really has none."], "structure": {"cell": {"a": 8.924, "b": 6.604, "c": 7.523, "beta": 114.23}, "sites": [["Tl", "4e", 0, 0.4485, 0.25], ["Co", "4a", 0, 0, 0], ["F", "4e", 0, 0.1048, 0.25], ["F", "8f", 0.018, 0.3069, 0.9675], ["F", "8f", 0.2437, 0.0401, 0.6311]], "relaxed_in": "r²SCAN+U (U = 2.3 eV on Co)", "starting_structure": "a calculated one from the Alexandria database"}, "values": {"is_altermagnet": false, "largest_spin_moment_within_a_sphere_μB": 2.62, "best_other_order_less_best_altermagnet_meV_per_magnetic_atom": -1.0}, "ground_state": {"method": "r²SCAN+U", "program": "dft", "energy_above_hull_meV_per_atom": 25, "magnetic_order": "antiferromagnetic"}, "notes_on_the_results": {"notes": ["In the calculated order, spins are opposed in all of the Co–Co pairs at 3.76 Å. The real crystal's pattern can be another.", "It isn't an altermagnet, since a translation takes one spin's atoms to the other's, which makes the two spins' bands the same at every k-point. Of the orders that were searched, the best altermagnet lies 1 meV per Co higher. That compares the best order of each sort on the structure and k-points of the search's rougher runs, and so leaves out what each gains by relaxing. The two oppose about the same shares of the near pairs of spins, so a list of orders by those shares may show them as one."]}}